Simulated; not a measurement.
{"formula": "Mn3Au5", "space_group": "C2/m", "property": "Bader charges", "method": {"name": "r²SCAN, with Bader's analysis of the density", "program": "our DFT code", "known_error": "In our tests on over 100 crystals, our DFT code's and VASP's mean charges of an element differed by 0.01 e in the median, and by about 0.3 e at most, in perchlorates, where our DFT code's match a calculation with all the electrons."}, "notes": ["Sites are numbered by element in the order of the structure's list, and are given only where an element's atoms differ by 0.05 e or more.", "A Bader charge is not an oxidation state: in a salt it's usually smaller, and in an alloy it also counts how the atoms share the space.", "Our own script averages the atoms' charges, and gives any maximum of the density on a bond between two like atoms of a non-metal or metalloid to those atoms.", "Electrons between the atoms, as in an electride, count as an atom's unless the density has a maximum there.", "The values leave out spin–orbit coupling.", "The remaining notes are on the crystal's structure and ground state.", "r²SCAN can give a metal moments that are too large, or that the real one lacks, and can choose the wrong order.", "r²SCAN's large moments on Mn made several metals' volumes over 5% too large in our tests."], "caution": "The crystal's structure or ground state is in some doubt; see the notes after the results.", "structure": {"cell": {"a": 8.595, "b": 7.232, "c": 4.335, "beta": 94.04}, "sites": [["Mn", "2a", 0, 0, 0], ["Mn", "4i", 0.2671, 0, 0.4991], ["Au", "2b", 0, 0.5, 0], ["Au", "4e", 0.25, 0.25, 0], ["Au", "4h", 0, 0.221, 0.5]], "relaxed_in": "r²SCAN", "starting_structure": "a calculated one from the Alexandria database"}, "values": {"mean_charges_e": {"Mn": 1.01, "Au": -0.61}, "charges_of_unlike_sites_e": {"Au1": -0.31, "Au2": -0.66, "Au3": -0.7}, "mean_basin_volumes_Å3": {"Mn": 11.3, "Au": 20.1}}, "ground_state": {"method": "r²SCAN", "program": "our DFT code", "energy_above_hull_meV_per_atom": 53, "magnetic_order": "antiferromagnetic"}, "notes_on_the_results": {"notes": ["The remaining notes are on the crystal's structure and ground state.", "The crystal's relaxation began in space group Cmmm with 8 atoms in the primitive cell, and didn't keep that symmetry.", "Another structure of this formula, one from Alexandria in space group P4/mmm, lies 51 meV per atom below the crystal."]}, "run_times": {"this_property": ["Our DFT code, r²SCAN single point with Bader charges (16 atoms, 7×7×7 k-mesh, spin-polarised): 79 s on 16 vCPUs (Intel Xeon)."]}}